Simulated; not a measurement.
{"formula": "BaSrBiInO6", "space_group": "P4_2/nnm", "property": "orbital make-up of the electronic states", "method": {"name": "r²SCAN, with Löwdin's projections of the states", "program": "our DFT code", "known_error": "In our tests on 61 crystals, our DFT code and VASP agreed within 0.05 eV on a centre and 1 point on a share nine times in ten, but another choice of orbitals often changes a share by 10 to 60% of itself, and typically moves a centre by 0.1 eV, or by 0.3 for an early metal's d and 0.7 for a metal's p."}, "notes": ["Our DFT code projects the states on free atoms' orbitals, made orthogonal by Löwdin's method, and our own script averages over energy, so counts and shares are approximate.", "A shell's centre is the mean energy of the middle 80% of its filled states, over all its element's atoms, and its marks are the means around their 10% and 90% points. Its count includes its share of the bonds, so a formally empty shell has one too.", "What a shell has below the lowest energy that is counted, as in the 2s bands of N, O and F, is left out, so its count can be short.", "Energies are from the valence-band top, and states are counted down to −12 eV, or −17 for Ba 5p, Bi 6s and In 5s. A shell may have gaps between its marks, so its centre is a mean and needn't be a level. Weight in a distant band can pull a mark far out, and the centre too.", "The shares of the highest filled and the lowest empty state are means over any states that are degenerate with them. Those within 0.3 eV can differ, since a flatter band nearby can outweigh that state.", "The rest of the states lies in shells that aren't named, such as most elements' outer s, or in no orbital, as between the atoms. Most metals' empty p shells aren't projected on, so their neighbours' counts and shares take in part of that weight.", "The empty d shells of Ba and Sr are projected on for the shares, and not for the counts.", "The d shells of Ba and Sr are wide enough to take in part of the neighbours' states, so their weight in the filled states can be too high.", "These states are calculated without spin–orbit coupling, which would split Ba 5p, Bi 6p and In 5p.", "The remaining notes are on the crystal's structure and ground state.", "The gap of an oxide of Zn, Cd, In or tetravalent Sn in r²SCAN is often half the real one."], "caution": "The crystal's structure or ground state is in some doubt; see the notes after the results.", "values": {"filled_shells": {"Ba 5p": {"electrons_per_atom": 5.9, "centre_eV": -10.31, "lower_mark_eV": -10.5, "upper_mark_eV": -9.5}, "Bi 6s": {"electrons_per_atom": 1.0, "centre_eV": -8.48, "lower_mark_eV": -10.0, "upper_mark_eV": -7.0}, "Bi 6p": {"electrons_per_atom": 1.1, "centre_eV": -3.75, "lower_mark_eV": -5.2, "upper_mark_eV": -1.9}, "In 5s": {"electrons_per_atom": 0.5, "centre_eV": -5.22, "lower_mark_eV": -12.1, "upper_mark_eV": -2.2}, "In 5p": {"electrons_per_atom": 0.7, "centre_eV": -2.95, "lower_mark_eV": -6.3, "upper_mark_eV": -1.4}, "O 2p": {"electrons_per_atom": 5.1, "centre_eV": -1.49, "lower_mark_eV": -4.2, "upper_mark_eV": -0.4}}, "shares_within_0.3_eV_of_the_valence_band_top_percent": {"O 2p": 96, "Ba 5d": 1, "Sr 4d": 1, "the rest": 3}, "shares_within_0.3_eV_of_the_conduction_band_bottom_percent": {"O 2p": 49, "Bi 6s": 19, "In 5s": 13, "Sr 4d": 1, "the rest": 17}, "shares_of_the_highest_filled_state_percent": {"O 2p": 98, "the rest": 2}, "shares_of_the_lowest_empty_state_percent": {"O 2p": 49, "Bi 6s": 17, "In 5s": 13, "Sr 4d": 1, "Ba 5d": 1, "the rest": 19}}, "structure": {"origin_choice": 2, "cell": {"a": 8.419, "c": 8.307}, "sites": [["Ba", "4c", 0.25, 0.25, 0.25], ["Sr", "2a", 0.25, 0.75, 0.25], ["Sr", "2b", 0.75, 0.25, 0.25], ["Bi", "4e", 0, 0, 0.5], ["In", "4f", 0, 0, 0], ["O", "8m", 0.0377, 0.9623, 0.253], ["O", "16n", 0.0028, 0.7466, 0.9616]], "relaxed_in": "r²SCAN", "starting_structure": "a calculated one from the Materials Project"}, "ground_state": {"method": "r²SCAN", "program": "our DFT code", "energy_above_hull_meV_per_atom": 13, "magnetic_order": "none"}, "notes_on_the_results": {"notes": ["The highest energy at which Ba 5p holds most of the states is −10.14 eV, and the next band begins 0.70 eV above that.", "The remaining notes are on the crystal's structure and ground state.", "The crystal's relaxation began in space group Pnnn with 40 atoms in the primitive cell, and ended within 0.03 Å of the higher symmetry of space group P4_2/nnm.", "Learned potentials relaxed some other structures of this formula and put them higher, and DFT didn't calculate them, so one may still be lower."]}, "run_times": {"this_property": ["Our DFT code, r²SCAN single point with density of states, 2 runs (40 atoms, 4×4×4 k-mesh, 7×7×7 k-mesh for the density of states): 95 s to 1.7 min each on 16 vCPUs (AMD EPYC).", "Of these, the runs added for the analysis of the shells (methods run: r²SCAN) used 25 vCPU-minutes.", "Of these, the runs added for the analysis of the band edges (methods run: r²SCAN) used 27 vCPU-minutes.", "A calculation may also rest on runs that weren't added for it."]}}